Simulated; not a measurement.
{"formula": "KCrUO6(NO3)", "space_group": "P2_1/c", "property": "refractive index and optical absorption", "method": {"name": "r²SCAN by independent particles, moved to HSE06's gap, without excitons, local fields, phonons or spin–orbit coupling", "program": "dft", "known_error": "In our tests on 54 crystals with direct gaps over 1.2 eV, it missed the refractive index measured below the gap by 3% on average, while Abbe numbers were about a quarter too high, and absorption near the edge was often only half the measured."}, "notes": ["With an empty 5f shell, the real absorption can begin far under HSE06's gap. UO₃'s begins about 1 eV under it (Wei et al., Chem. Sci. 16, 6744, 2025), and uranyl salts absorb from 2.5 eV (Skrodzki et al., Sci. Rep. 8, 11629, 2018), though our HSE06 gives UO₂F₂ a gap of 5.0 eV. If p, d or f levels of uranium form a band edge, spin–orbit coupling mixes them, which can brighten a weak or forbidden transition, though not one that parity forbids. r²SCAN misplaces the f levels of uranium, so the transitions from or to them are unreliable.", "The onsets share the error of HSE06's gap.", "Coordinates of k are in the reciprocal axes of the conventional cell.", "The remaining notes are on the crystal's structure and ground state.", "Where empty 5f levels set the gap, that in r²SCAN can be far narrower than a hybrid functional's, and we haven't tested it against measurement.", "With spin–orbit coupling a gap in r²SCAN is usually too narrow, so it needn't be nearer the real one than the gap without."], "caution": "Some of these results are doubtful; see the notes after them.", "values": {"refractive_index_at_long_wavelengths": 1.84, "electronic_permittivity": 3.4, "refractive_index_at_589_nm": 1.9, "refractive_index_at_589_nm_by_polarisation": {"at 21° from a": 1.88, "along b": 1.9, "at 14° from c": 1.93}, "birefringence_at_long_wavelengths": 0.029, "birefringence_at_589_nm": 0.046, "abbe_number": 19, "onset_of_direct_absorption_at_1_per_μm_eV": 4.0, "onset_above_band_gap_eV": 0.07, "onset_of_direct_absorption_at_10_per_μm_eV": 4.08, "direct_absorption_at_589_nm_per_μm": 0, "efficiency_of_an_ideal_solar_cell_0.5_μm_thick_by_direct_absorption_percent": 0.0}, "structure": {"cell": {"a": 10.026, "b": 7.225, "c": 14.292, "beta": 125.16}, "sites": [["K", "4e", 0.1831, 0.0545, 0.1849], ["Cr", "4e", 0.3618, 0.5681, 0.312], ["U", "4e", 0.3149, 0.7038, 0.0389], ["N", "4e", 0.1223, 0.133, 0.4229], ["O", "4e", 0.0362, 0.235, 0.8719], ["O", "4e", 0.1278, 0.6703, 0.4731], ["O", "4e", 0.1702, 0.0231, 0.378], ["O", "4e", 0.1714, 0.0929, 0.5249], ["O", "4e", 0.2321, 0.0933, 0.7666], ["O", "4e", 0.3218, 0.6972, 0.2021], ["O", "4e", 0.3529, 0.6993, 0.4029], ["O", "4e", 0.4529, 0.5232, 0.624], ["O", "4e", 0.4984, 0.0778, 0.3885]], "relaxed_in": "r²SCAN", "starting_structure": "a calculated one from the Materials Project"}, "ground_state": {"method": "r²SCAN", "program": "dft", "energy_above_hull_meV_per_atom": 0, "magnetic_order": "none"}, "notes_on_the_results": {"notes": ["Every transition is moved up by 1.44 eV, which makes the least direct gap 3.96 eV, as in HSE06. The band gap in HSE06 is 3.93 eV, and without phonons nothing is absorbed between the two.", "The transition across r²SCAN's least direct gap, at a point near k = (0, 0.18, 0), is forbidden or nearly so: its Kane energy 2|p|²/m is under 0.01 eV. The first transition at that point whose mean Kane energy is 1 eV or more lies 2.94 eV higher.", "The polarisations' onsets lie close together: their spread, from where one reaches 1 per μm to where all do, is 0.05 eV.", "Up to 11 eV, the mean ε₂, smoothed by 0.1 eV, has peaks of 3.5 at 4.7 eV, 4.4 at 7.2 eV, 2.8 at 8.6 eV and 1.8 at 10.0 eV.", "Spin–orbit coupling, which is left out, narrows the least direct gap by 0.14 eV, and may move the onsets by as much.", "A uranyl group also absorbs light from about 2.5 eV (Skrodzki et al., 2018, Sci. Rep. 8, 11629), by an excitation within the group, which a band gap leaves out.", "The remaining notes are on the crystal's structure and ground state.", "The ground state's band edges weren't searched for again with spin–orbit coupling, so its gap with that may be too wide."]}, "run_times": {"this_property": ["HSE06 single point with band energies (52 atoms, 12 k-points, bands at 9 k-points): 10 min on 32 vCPUs (AMD EPYC).", "r²SCAN single point with independent-particle optics (52 atoms, 24 k-points, 12-point k-mesh for the optics, 432 bands, k·p interpolation between the k-points): 90 s on 16 vCPUs (AMD EPYC).", "r²SCAN single point with independent-particle optics (52 atoms, 24 k-points, 1 k-point for the optics, 154 empty bands): 62 s on 16 vCPUs (AMD EPYC).", "Together these used 6.0 vCPU-hours."]}}